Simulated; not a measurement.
{"formula": "KO3", "space_group": "I4/mcm", "property": "lattice thermal conductivity", "of": {"temperature_K": 600}, "method": {"name": "the phonons' Boltzmann equation with three-phonon, four-phonon and isotope scattering but none by spins, and wave-like tunnelling between branches, on forces from r²SCAN", "program": "The DFT code, phono3py 4.13 and FourPhonon 1.3, with our own scripts for the force constants", "known_error": "In our tests near 300 K, some in PBEsol, crystals that were too anharmonic for this method or had imaginary modes came out at 0.3 to 4 times the measured value."}, "notes": ["The forces are those of the antiferromagnetic state that was calculated, at 0 K. Heat that the spins carry is left out, and so is their scattering of phonons. That scattering would lower the lattice's part, above all where the spins are disordered. In our test at 300 K, MnF₂, MnO and MnTe, and NiO and Fe₂O₃ with a U, came out at 0.7 to 1.4 times their measured conductivities, but Cr₂O₃ at 3.4 times.", "An element's sites are numbered in the order in which the structure lists them.", "Wavevectors q are in the reciprocal axes of the conventional cell.", "The remaining notes are on the crystal's structure and ground state.", "Where the moments lie on non-metals, the gap in r²SCAN can be far narrower than a hybrid functional's.", "r²SCAN can choose the wrong magnetic order, or give one to a crystal that really has none."], "caution": "Some of these results are doubtful; see the notes after them.", "structure": {"cell": {"a": 8.614, "c": 7.066}, "sites": [["K", "4a", 0, 0, 0.25], ["K", "4b", 0, 0.5, 0.25], ["O", "8h", 0.22, 0.72, 0], ["O", "16k", 0.0665, 0.7507, 0]], "relaxed_in": "r²SCAN", "starting_structure": "a measured one from the Crystallography Open Database"}, "values": {"conductivity_W_per_m_K": null}, "ground_state": {"method": "r²SCAN", "program": "dft", "energy_above_hull_meV_per_atom": 45, "magnetic_order": "antiferromagnetic"}, "notes_on_the_results": {"notes": ["The conductivity isn't settled, since in displacements as large as thermal motion's at 600 K the cubic forces are 30.2% of the harmonic ones, and we trust force constants of the lattice at rest only up to 30%. The fitted force constants give no imaginary phonon.", "Its phonons' widths are on average 90.3% of their frequencies, counting none as over 100%, where we trust this perturbation theory only up to 8%. Without four-phonon scattering, whose calculated rates are unsure once they are so high, the mean width would be 11.8%. The solution itself came to 1.04 W/(m K), as a mean over directions. That and the figures below may be far off, and count as no values. In our tests, crystals that were too anharmonic mostly came out at 0.4 to 0.9 times their measured conductivities, but CuI at 4 times. The force constants were fitted to the forces in 68 randomly displaced supercells, with Born charges found by perturbation theory with PBEsol, on the crystal as relaxed in that.", "By direction, the solution came to 1.52 W/(m K) in the plane of a and b, and 0.07 along c.", "The heat capacity is 2.32 MJ/(m³ K). In displacements as large as classical thermal motion's, the cubic forces are 30% of the harmonic ones. The strongest bonds set that figure, which says little of a loosely held atom. Over all the modes, most of which carry little heat, the phonons' widths are on average 90.3% of their frequencies, and would be 11.8% without four-phonon scattering. Four-phonon collisions make 72% of the scattering of those that carry the heat.", "Half of the heat is carried by phonons below 33 cm⁻¹, and nine tenths below 90, in a spectrum that reaches 1080 and whose widest gap runs from 243 to 642. Half is carried by free paths of over 1.0 nm, in modes that hold 0.19% of the heat capacity. Half is carried by phonons that are faster than 2.1 km/s, and half by those that live longer than 0.45 ps. These medians follow whichever modes still carry the heat, so more scattering can raise them. Those figures are of the mean over directions. In the worst one, half of the heat is carried by modes that hold 0.18% of the heat capacity, and the carriers' velocities have a median component that way of 1.6 km/s, and their lifetimes a median of 0.28 ps. In the best, those are 0.06%, 1.5 km/s and 0.64 ps.", "By frequency, in steps of 20 cm⁻¹ from zero, the shares of the heat are 28, 46, 12, 2, 3, 1, 2 and 2%, with 4% above 160. By branch, counted from the lowest at each wavevector, the first 6 carry 18, 46, 22, 1, 1 and 1%, and the other 42 together 12%.", "These are the 8 modes with the largest shares of the heat on this mesh of 350 wavevectors, each with its number of equivalent wavevectors, its frequency, speed and lifetime, and their joint share: branch 2 at q = (1/5, 0, 0), ×4, 17 cm⁻¹, 2.1 km/s, 4.2 ps, 21.8%; branch 3 at q = (1/5, 0, 0), ×4, 34 cm⁻¹, 4.3 km/s, 0.70 ps, 14.1%; branch 2 at q = (1/5, 0, 1/7), ×8, 25 cm⁻¹, 2.4 km/s, 0.41 ps, 4.1%; branch 1 at q = (1/5, 0, 1/7), ×8, 21 cm⁻¹, 2.0 km/s, 0.52 ps, 3.7%; branch 2 at q = (2/5, 0, 0), ×4, 33 cm⁻¹, 1.8 km/s, 1.3 ps, 3.2%; branch 2 at q = (2/5, 1/5, 0), ×8, 40 cm⁻¹, 2.2 km/s, 0.45 ps, 3.0%; branch 3 at q = (1/5, 0, 1/7), ×8, 39 cm⁻¹, 3.6 km/s, 0.13 ps, 3.0%; branch 2 at q = (1/5, 1/5, 0), ×4, 28 cm⁻¹, 2.5 km/s, 0.47 ps, 2.8%. The modes nearest Γ also stand for the longer waves that the mesh misses, so their shares, and those of the lowest frequencies, depend on the mesh. The four-phonon rates are sampled at random, so the lifetime and share of a mode that is scattered mostly that way can be far off.", "It would be 28% higher without four-phonon scattering, the same with one isotope of each element, and the same by relaxation times. Tunnelling between modes gives 97% of it, or 1.0 W/(m K), which is left out of the shares of the heat above. In grains of 100 nm, whose walls scatter every phonon, it is 1.04 W/(m K), or 100% as much. That includes 1.0 W/(m K) of tunnelling, which was calculated again with the walls' scattering added to the modes' widths. Of the heat in those grains, tunnelling aside, half is carried below 33 cm⁻¹ and nine tenths below 92, and the lowest three branches carry 85%. With tunnelling, the conductivity within such a grain is 1.52 W/(m K) along a, 1.52 along b and 0.07 along c. Tunnelling isn't calculated again for the mean values without four-phonon scattering and with one isotope of each element, but is held at 1.0 W/(m K).", "By the fitted force constants, the lowest optical mode at Γ is 68 cm⁻¹, with 74% of its kinetic energy on O (50% on O1 and 24% on O2) and 26% on K (14% on K2 and 12% on K1); and the lowest mode of the waves that double the cell, at q = (1/2, 1/2, 0), is 43 cm⁻¹, moving the atoms mostly along c, with 65% of its kinetic energy on O (39% on O1 and 26% on O2) and 35% on K (20% on K1 and 14% on K2). A mode can be low because its atoms are heavy, so these shares needn't show which atom is held most loosely.", "At 600 K its phonons are strongly damped. Heat then also shifts their frequencies, which is left out, and can change the value by a third or more. The widths and the four-phonon share may be too high, and the conductivity too low, since the crystal has stiff bonds, with phonons up to 1080 cm⁻¹, and where such bonds swing, as in a molecular ion, this method can overstate four-phonon scattering.", "A separate calculation of its harmonic spectrum, by frozen waves, found no imaginary mode at its own wavevectors."]}, "run_times": {"this_property": ["Drawing of randomly displaced supercells: 1 s on 4 vCPUs (Intel Xeon).", "r²SCAN single point, 72 runs (spin-polarised): from 21 s (48 atoms, 2×2×2 k-mesh) to 3.5 min (80 atoms, 12 k-points) on 4 vCPUs, summing to 86 min.", "PBEsol single point, 2 runs (16 atoms, spin-polarised): 9 s (32 k-points) and 11 s (192 k-points) on 4 vCPUs.", "PBEsol relaxation (16 atoms, 32 k-points, spin-polarised, 6 steps): 9 s on 4 vCPUs (Intel Xeon 6975P-C).", "PBEsol single point with band energies, 3 runs (16 atoms, 192 k-points, spin-polarised): from 14 s (bands at 12 k-points) to 51 s (bands at 54 k-points) on 4 vCPUs, summing to 81 s.", "PBEsol DFPT permittivity and Born charges with their ground state (16 atoms, 96 k-points, 384-point k-mesh for the field's response in a reduced basis, 640-point k-mesh for the sum of the electric susceptibility, spin-polarised): 97 s on one H100 GPU.", "phono3py and FourPhonon, phonon Boltzmann transport with three-phonon scattering and randomly sampled four-phonon processes, after a fit of force constants to given forces (16 atoms, 350 three-phonon q-points): 2.1 min on 16 vCPUs (AMD EPYC).", "Together these used 6.4 vCPU-hours and 97 s of an H100."]}}